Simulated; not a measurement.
{"formula": "TiW3", "space_group": "Fm-3m", "property": "shifts of the vibrations at Γ with pressure", "method": {"name": "harmonic modes at Γ, from force constants by perturbation theory in r²SCAN, in cells with 2% less and more volume, with the shape and atoms relaxed", "program": "The DFT code, with our own scripts for the modes and their slopes", "known_error": "In our only test on a metal, Sb, the slope was nearly twice the measured one, while in 14 insulators without moments, half of 62 measured slopes, all under 10 cm⁻¹ per GPa, were met within 0.4."}, "notes": ["A Grüneisen parameter is −d ln ν/d ln V, and a slope is that times the frequency over the bulk modulus, both at zero pressure and 0 K.", "In our tests, two codes' Grüneisen parameters differed by up to 0.15 for lines above 170 cm⁻¹, and mostly by up to 0.4 for those from 90 to 150, and none under 90 was compared. For a line near 90 cm⁻¹ that pressure softens fast, they were −5.9 and −4.4.", "The k-points can move a metal's low modes far: in our tests a denser mesh raised one by half in one metal, and made a large imaginary one real in another.", "The values leave out spin–orbit coupling."], "caution": "Some of these results are doubtful; see the notes after them.", "structure": {"cell": {"a": 6.32}, "sites": [["Ti", "4a", 0, 0, 0], ["W", "4b", 0.5, 0.5, 0.5], ["W", "8c", 0.25, 0.25, 0.25]], "relaxed_in": "r²SCAN", "starting_structure": "an ordered model of a disordered alloy, made by putting other elements into a structure from the Materials Project or the Crystallography Open Database and relaxing it with the learned potential PET-OMat"}, "values": {"highest_mode_slope_cm-1_per_GPa": 1.7, "highest_mode_gruneisen_parameter": 1.53, "least_gruneisen_parameter_of_modes_from_50_cm-1": 1.53, "modes": [{"frequency_cm-1": 158, "symmetry": "T2g", "allowed_in": "Raman", "gruneisen_parameter": 1.9, "slope_cm-1_per_GPa": 1.1, "kinetic_energy_and_motion": "W 100%"}, {"frequency_cm-1": 187, "symmetry": "T1u", "allowed_in": "infrared", "gruneisen_parameter": 1.93, "slope_cm-1_per_GPa": 1.4, "kinetic_energy_and_motion": "W 99%"}, {"frequency_cm-1": 296, "symmetry": "T1u", "allowed_in": "infrared", "gruneisen_parameter": 1.53, "slope_cm-1_per_GPa": 1.7, "kinetic_energy_and_motion": "Ti 91%"}], "bulk_modulus_GPa": 262}, "ground_state": {"method": "r²SCAN", "program": "dft", "energy_above_hull_meV_per_atom": 35, "magnetic_order": "none"}, "notes_on_the_results": {"notes": ["If it's really a metal, free electrons largely hide the infrared lines.", "A separate calculation of its harmonic spectrum, by frozen waves, found no imaginary mode at its own wavevectors.", "The remaining notes are on the crystal's structure and ground state.", "Another structure of this formula, one built by analogy with a form of TiMo₃, in space group Immm, lies 12 meV per atom below the crystal."]}, "run_times": {"this_property": ["r²SCAN relaxation in a fixed cell, 3 runs (4 atoms, 15×15×15 k-mesh, 1 step): 9 to 10 s each on 4 vCPUs (AMD EPYC), summing to 28 s.", "r²SCAN DFPT Γ-point phonons with their ground state, 3 runs (4 atoms, 15×15×15 k-mesh): 1.7 to 2.1 min each on 16 vCPUs (AMD EPYC), summing to 5.7 min.", "Together these used 93 vCPU-minutes."]}}